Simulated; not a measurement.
{"material": "amorphous SiO₂/largely crystalline HfO₂ with an oxide layer of 50% Dy and 50% Ti", "family": "dipole layers between amorphous silica and largely crystalline hafnia", "design": {"dopant": "Dy", "codopant": "Ti", "share": 50}, "added_cations_1e14_per_cm2": {"Dy": 3.63, "Ti": 3.63}, "method": "Learned potentials made this structure. NEP89 quenched the two films, and PET-MAD relaxed them, and then, with every mass set to 25 u, melted the middle of the stack at 5000 K, held it at 3200 K for 4.5 ps, cooled it to 1400 K in 9 ps and then to 100 K, and relaxed it. r²SCAN in our DFT code at 500 eV (PAW, Γ point, dipole correction) then relaxed it for up to 12 steps, towards 0.12 eV/Å. Atoms tagged 0 stayed where the potentials put them, and those tagged 2 moved as one body. The undoped stacks' and crystalline oxides' values were calculated beforehand in our DFT code, with the same PAW files. A threshold shift is the vacuum step of a blank, which is the same stack with a layer of HfO₂, less this stack's. The learned potential is poor for open 4f shells, so it melted Y in place of Dy, and only the DFT relaxation tells the two apart. There Dy is trivalent, with its 4f electrons held in the core, so their levels are left out of the gap.", "check_against_measurements": "This method missed its check: for six elements, differences between mean shifts were 0.32 V off, where 0.25 was allowed and predicting no change gives 0.44. That supports a large change's direction, and not its size. The other quantities are unchecked. Measured with Dy alone, in other stacks: about −0.25 V from a 1 nm cap, of which an unknown share reached the interface (Van Elshocht et al., Journal of Vacuum Science and Technology B 27, 209, 2009). Measured with Ti alone, in other stacks: about +0.25 V for 1 nm of its oxide (Maeng et al., Applied Physics Letters 96, 082905, 2010).", "limits": "There is no silicon channel, gate metal or fixed charge, and the layer was put at the interface by hand. The potentials have no explicit long-range electrostatics. PET-MAD's energies favour large dipoles more than r²SCAN's do, so it probably exaggerates differences between layers. The slab's free faces can set its gap. The melt's height is fixed by an assumed volume for each oxide, which the added thickness mostly repeats.", "note": "This is one small glass. Its step scatters from glass to glass by 0.6 to 1.2 V, depending on the layer, so only the mean of many is a prediction. A state's shares are as our DFT code divides it among the atoms, and another division would give other shares.", "caution": "Some of these results are doubtful; see the notes after them.", "zero_of_the_shifts": "The blank only adds HfO₂ to HfO₂, which should shift nothing, yet its vacuum step lies 0.26 ± 0.05 V from that of the stack with no layer, for an unknown cause. So the zero of these shifts is unsure by about that much, and those from the blank were mostly more negative than the measured ones. This layer's mean shift is negative from the blank and positive from the stack with no layer, so the calculation doesn't show which way it moves a threshold.", "threshold_shift_of_all_cells_V": {"mean": -0.219, "standard_error": 0.068, "cells": 127, "mean_from_the_stack_with_no_layer": 0.053}, "r2SCAN": {"vacuum_step_hafnia_less_silica_eV": -2.301, "slab_gap_eV": 3.215, "highest_filled_state_shares": {"O": 0.95, "Si": 0.02, "Hf": 0.02, "Dy": 0.01, "Ti": 0.0}, "lowest_empty_state_shares": {"O": 0.19, "Si": 0.0, "Hf": 0.04, "Dy": 0.0, "Ti": 0.77}, "threshold_shift_V": 1.385, "largest_force_left_eV_per_angstrom": 0.718, "dopants": {"Dy": {"effective_coordination_number": 5.23, "oxygen_bond_angstrom": 2.311, "share_of_its_oxygens_on_Si": 0.37, "share_of_its_oxygens_on_Hf": 0.68}, "Ti": {"effective_coordination_number": 4.43, "oxygen_bond_angstrom": 1.879, "share_of_its_oxygens_on_Si": 0.25, "share_of_its_oxygens_on_Hf": 0.7}}, "Si_O_Si_bridges": 43, "oxygens_on_one_Si": 10, "O_O_bonds": 0}, "structure_from_the_learned_potentials": {"cell_angstrom": [10.5, 10.5, 30.0], "elements": "O O O O O O O O O O Si O O Si O Si O Si Si Si O O Si O Si Si O O O O O O O O O Si Si Si Si O O O O Si Si Si Si O O O O O O Si O Si Si Si O Si Si O O O Si O O O O O O O O O Hf O O Hf O O O O Hf Hf O Hf Hf O O O O O O O Hf Hf Hf O O O Hf O O O O Hf O O O O O Hf Hf O O O O Hf O O O Hf Hf O O Hf Hf O O O Hf O Hf O O Hf Hf O Hf O Hf O O O Dy O O Ti Dy Dy O O O O O O O O O O O O Ti Dy Ti Ti", "tags": "1111110101100110011011001100011111101000000011001010110101000101010000002122121222221111211211111221122111122212122222112121221122222111112122111111111111111111111111", "positions_angstrom": [[1.879, 6.68, 12.283], [4.048, 6.675, 13.903], [9.2, 9.916, 11.088], [1.176, 0.466, 10.533], [10.034, 5.664, 11.57], [6.686, 4.281, 13.8], [4.453, 9.65, 7.234], [9.875, 7.462, 17.06], [8.537, 1.467, 6.785], [8.284, 7.34, 10.759], [3.344, 6.007, 12.591], [7.376, 3.233, 5.472], [0.946, 4.693, 7.474], [3.489, 2.866, 12.934], [5.879, 0.118, 11.063], [6.876, 3.673, 9.396], [5.668, 2.308, 6.997], [6.473, 2.679, 13.502], [1.285, 2.084, 10.788], [7.638, 4.477, 6.513], [7.632, 4.7, 10.448], [6.97, 2.126, 9.86], [7.037, 1.801, 6.257], [3.736, 7.984, 9.293], [7.138, 4.888, 15.253], [10.317, 10.26, 9.994], [4.227, 7.091, 6.886], [0.634, 2.072, 7.066], [2.06, 8.692, 7.367], [7.395, 9.003, 12.646], [3.172, 4.445, 13.003], [4.141, 6.046, 11.142], [7.885, 2.177, 12.788], [10.39, 2.444, 11.592], [9.983, 8.032, 12.651], [10.15, 5.696, 7.498], [8.697, 8.543, 11.798], [1.544, 3.213, 7.803], [5.978, 0.838, 9.644], [6.539, 0.26, 5.88], [0.088, 8.867, 9.2], [5.784, 6.479, 8.863], [7.687, 3.846, 8.011], [4.573, 2.698, 8.123], [5.881, 9.349, 12.085], [4.837, 7.097, 10.106], [0.469, 8.68, 7.618], [9.09, 5.178, 6.372], [5.593, 8.086, 11.111], [5.279, 3.87, 9.038], [6.21, 1.817, 14.86], [10.352, 9.984, 6.842], [2.584, 2.276, 11.725], [9.485, 2.512, 12.954], [9.738, 0.863, 8.972], [0.303, 6.614, 12.684], [5.798, 6.813, 7.255], [8.847, 5.836, 10.458], [4.536, 1.378, 9.079], [9.944, 0.983, 7.372], [3.575, 8.362, 7.704], [4.868, 9.661, 13.287], [6.461, 5.6, 6.426], [3.072, 2.17, 14.377], [6.073, 9.755, 7.097], [5.079, 2.585, 12.628], [9.519, 5.755, 8.991], [6.605, 8.215, 6.945], [3.15, 3.108, 7.462], [6.627, 10.364, 8.513], [1.504, 2.949, 9.391], [10.481, 7.232, 7.1], [4.702, 1.356, 22.71], [6.056, 2.09, 17.488], [1.2, 8.077, 24.1], [1.197, 9.331, 22.517], [8.189, 5.626, 18.938], [6.448, 5.492, 23.0], [6.419, 5.275, 20.79], [1.202, 6.606, 22.712], [6.448, 4.118, 24.47], [8.196, 9.333, 22.517], [9.949, 5.494, 23.0], [4.701, 2.825, 24.102], [2.956, 7.798, 20.588], [1.058, 3.951, 20.456], [9.999, 1.415, 19.125], [9.97, 5.286, 20.817], [8.199, 6.608, 22.71], [8.652, 2.839, 18.6], [1.501, 2.245, 19.428], [1.202, 4.08, 22.52], [2.911, 10.38, 20.826], [4.521, 4.687, 18.721], [3.037, 6.267, 18.94], [1.312, 9.045, 20.326], [1.048, 1.818, 15.571], [2.951, 1.678, 24.528], [2.949, 4.119, 24.478], [1.768, 10.461, 15.347], [8.277, 3.969, 20.232], [9.944, 1.679, 24.527], [2.951, 6.929, 24.528], [6.604, 7.929, 20.823], [4.204, 2.132, 19.726], [4.629, 8.978, 20.43], [1.143, 5.178, 18.845], [6.449, 9.369, 24.475], [8.2, 1.361, 22.701], [4.699, 6.608, 22.708], [4.595, 10.278, 18.849], [9.947, 0.243, 23.001], [4.838, 3.868, 20.473], [6.448, 6.927, 24.527], [9.949, 6.929, 24.526], [4.705, 9.332, 22.515], [4.696, 4.08, 22.519], [2.949, 0.243, 23.0], [3.296, 6.044, 16.934], [9.901, 2.756, 20.723], [1.198, 1.356, 22.717], [6.118, 1.185, 19.236], [4.701, 8.077, 24.1], [9.908, 8.023, 20.215], [2.95, 9.37, 24.469], [8.199, 2.827, 24.096], [7.884, 8.044, 16.466], [3.352, 8.561, 15.986], [8.199, 4.085, 22.514], [6.454, 1.676, 24.524], [8.198, 8.078, 24.101], [9.948, 4.121, 24.471], [6.452, 0.24, 22.999], [2.961, 4.95, 20.787], [7.657, 8.121, 18.569], [10.083, 6.559, 18.856], [8.209, 9.301, 20.312], [5.936, 7.795, 16.123], [1.199, 2.829, 24.104], [0.691, 3.84, 15.81], [2.95, 5.491, 23.004], [9.944, 9.37, 24.472], [9.999, 10.482, 20.751], [1.389, 10.241, 18.639], [7.987, 1.59, 16.376], [6.588, 2.755, 20.446], [8.111, 6.214, 15.265], [6.604, 6.758, 19.468], [4.482, 3.525, 16.859], [1.263, 8.82, 16.667], [9.597, 4.033, 13.505], [6.385, 10.4, 20.875], [3.021, 1.683, 17.176], [1.48, 7.676, 18.635], [10.286, 1.336, 17.066], [8.257, 3.818, 15.845], [5.742, 5.07, 16.053], [0.287, 6.23, 14.264], [8.14, 9.873, 16.063], [10.124, 1.626, 14.176], [4.894, 7.326, 19.05], [8.085, 0.337, 18.95], [4.346, 7.022, 15.715], [3.993, 0.043, 14.984], [9.893, 4.82, 15.064], [2.88, 1.024, 18.863]]}, "structure_after_r2SCAN": {"cell_angstrom": [10.5, 10.5, 30.0], "elements": "O O O O O O O O O O Si O O Si O Si O Si Si Si O O Si O Si Si O O O O O O O O O Si Si Si Si O O O O Si Si Si Si O O O O O O Si O Si Si Si O Si Si O O O Si O O O O O O O O O Hf O O Hf O O O O Hf Hf O Hf Hf O O O O O O O Hf Hf Hf O O O Hf O O O O Hf O O O O O Hf Hf O O O O Hf O O O Hf Hf O O Hf Hf O O O Hf O Hf O O Hf Hf O Hf O Hf O O O Dy O O Ti Dy Dy O O O O O O O O O O O O Ti Dy Ti Ti", "tags": "1111110101100110011011001100011111101000000011001010110101000101010000002122121222221111211211111221122111122212122222112121221122222111112122111111111111111111111111", "positions_angstrom": [[1.864, 6.703, 12.144], [4.122, 6.518, 13.591], [9.238, 9.916, 11.11], [1.236, 0.369, 10.427], [10.018, 5.654, 11.539], [6.738, 4.316, 13.233], [4.453, 9.65, 7.234], [9.588, 6.773, 16.516], [8.537, 1.467, 6.785], [8.294, 7.351, 10.732], [3.28, 5.912, 12.338], [7.376, 3.233, 5.472], [0.946, 4.693, 7.474], [3.459, 2.812, 12.768], [5.867, 0.07, 11.046], [6.876, 3.673, 9.396], [5.668, 2.308, 6.997], [6.462, 2.726, 13.059], [1.275, 1.978, 10.675], [7.638, 4.477, 6.513], [7.625, 4.701, 10.443], [6.965, 2.126, 9.864], [7.037, 1.801, 6.257], [3.736, 7.984, 9.293], [7.127, 4.843, 14.722], [10.315, 10.243, 9.971], [4.227, 7.091, 6.886], [0.634, 2.072, 7.066], [2.06, 8.692, 7.367], [7.397, 8.984, 12.611], [3.036, 4.37, 12.75], [4.086, 5.932, 10.934], [7.855, 2.06, 12.496], [10.318, 2.313, 11.327], [9.975, 8.002, 12.673], [10.15, 5.696, 7.498], [8.707, 8.535, 11.783], [1.544, 3.213, 7.803], [5.978, 0.838, 9.644], [6.539, 0.26, 5.88], [0.088, 8.867, 9.2], [5.784, 6.479, 8.863], [7.687, 3.846, 8.011], [4.573, 2.698, 8.123], [5.864, 9.301, 12.076], [4.831, 7.081, 10.066], [0.469, 8.68, 7.618], [9.09, 5.178, 6.372], [5.547, 8.005, 11.152], [5.279, 3.87, 9.038], [6.25, 2.102, 14.531], [10.352, 9.984, 6.842], [2.499, 2.1, 11.706], [9.461, 2.331, 12.689], [9.738, 0.863, 8.972], [0.308, 6.589, 12.614], [5.798, 6.813, 7.255], [8.828, 5.838, 10.437], [4.536, 1.378, 9.079], [9.944, 0.983, 7.372], [3.575, 8.362, 7.704], [4.913, 9.584, 13.32], [6.461, 5.6, 6.426], [3.148, 2.244, 14.275], [6.073, 9.755, 7.097], [5.021, 2.596, 12.307], [9.519, 5.755, 8.991], [6.605, 8.215, 6.945], [3.15, 3.108, 7.462], [6.627, 10.364, 8.513], [1.504, 2.949, 9.391], [10.481, 7.232, 7.1], [4.573, 0.503, 22.026], [5.933, 1.13, 16.749], [1.071, 7.224, 23.416], [1.068, 8.478, 21.832], [8.038, 4.905, 18.33], [6.32, 4.64, 22.315], [6.269, 4.457, 20.115], [1.073, 5.753, 22.028], [6.319, 3.265, 23.786], [8.067, 8.48, 21.833], [9.82, 4.642, 22.316], [4.572, 1.973, 23.417], [2.821, 6.999, 19.86], [0.941, 3.185, 19.782], [9.898, 0.614, 18.493], [9.837, 4.484, 20.147], [8.07, 5.756, 22.025], [8.47, 2.107, 17.88], [1.432, 1.467, 18.874], [1.074, 3.227, 21.836], [2.788, 9.562, 20.122], [4.341, 3.842, 18.025], [2.873, 5.475, 18.255], [1.149, 8.25, 19.624], [1.151, 1.312, 15.141], [2.822, 0.825, 23.843], [2.82, 3.266, 23.794], [1.812, 9.966, 14.857], [8.131, 3.202, 19.541], [9.816, 0.826, 23.843], [2.822, 6.077, 23.843], [6.436, 7.097, 20.21], [4.134, 1.258, 19.183], [4.501, 8.165, 19.717], [1.008, 4.418, 18.189], [6.32, 8.517, 23.791], [8.071, 0.508, 22.017], [4.571, 5.755, 22.024], [4.472, 9.471, 18.122], [9.818, -0.61, 22.316], [4.7, 3.063, 19.77], [6.319, 6.074, 23.842], [9.82, 6.076, 23.842], [4.576, 8.479, 21.831], [4.568, 3.228, 21.834], [2.82, -0.609, 22.316], [3.187, 5.293, 16.279], [9.752, 1.977, 19.999], [1.07, 0.503, 22.032], [6.032, 0.373, 18.548], [4.572, 7.224, 23.415], [9.758, 7.229, 19.593], [2.821, 8.517, 23.784], [8.07, 1.974, 23.412], [7.664, 7.764, 15.929], [3.112, 7.861, 15.814], [8.07, 3.232, 21.83], [6.325, 0.823, 23.84], [8.07, 7.225, 23.417], [9.819, 3.268, 23.787], [6.323, -0.612, 22.315], [2.833, 4.142, 20.125], [7.437, 7.476, 17.988], [9.946, 5.804, 18.225], [8.08, 8.513, 19.689], [5.653, 7.741, 15.756], [1.07, 1.976, 23.42], [0.626, 3.4, 15.492], [2.821, 4.638, 22.32], [9.815, 8.518, 23.788], [9.909, 9.667, 20.13], [1.137, 9.507, 18.002], [8.041, 1.276, 15.771], [6.473, 1.972, 19.702], [7.859, 6.27, 14.562], [6.469, 5.981, 18.826], [4.588, 2.842, 16.028], [0.99, 8.1, 15.938], [9.667, 3.839, 13.251], [6.225, 9.572, 20.191], [3.004, 0.967, 16.663], [1.279, 6.915, 17.938], [10.304, 0.847, 16.52], [8.254, 3.865, 15.457], [5.739, 4.871, 15.599], [0.389, 6.14, 14.19], [8.177, 9.538, 15.582], [10.058, 1.348, 13.845], [4.769, 6.523, 18.339], [8.028, -0.403, 18.408], [4.328, 6.486, 15.393], [4.08, -0.802, 15.222], [9.998, 4.546, 14.843], [2.771, 0.263, 18.327]]}, "notes_on_the_results": {"known_limit": "Where our DFT code holds a lanthanide's 4f shell in the core, it uses pslibrary's PAW files with an added f projector. That projector was set by agreement with VASP, so a repeat in VASP isn't wholly independent. "}, "run_times": ["melt and quench of 2 cells with the learned potential PET-MAD, 64 runs (166 atoms): 2,446 to 5,198 s each on 4 vCPUs (AMD EPYC, Intel Xeon).", "r²SCAN relaxation in our DFT code, 127 runs (166 atoms): 114 to 1,018 s each on 16 vCPUs (AMD EPYC, Intel Xeon).", "HSE06 single point in our DFT code, 4 runs (166 atoms): 541 to 1,932 s each on 16 vCPUs (AMD EPYC, Intel Xeon)."]}